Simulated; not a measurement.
{"formula": "Gd2CuZnAs2O2", "space_group": "P-4m2", "property": "band gap", "method": {"name": "HSE06, without phonons or spin–orbit coupling", "program": "dft", "known_error": "In our tests HSE06 left no gap in two magnets that are measured to have one of about 1 eV or more."}, "notes": ["The calculation keeps the crystal's symmetry, so it could miss a gap that needs orbitals or charges to order, or atoms to pair.", "The remaining notes are on the crystal's structure and ground state.", "r²SCAN can choose the wrong magnetic order in a metal."], "values": {"band_gap_eV": 0.0}, "structure": {"cell": {"a": 3.895, "c": 9.033}, "sites": [["Gd", "2g", 0, 0.5, 0.3719], ["Cu", "1a", 0, 0, 0], ["Zn", "1b", 0.5, 0.5, 0], ["As", "2g", 0, 0.5, 0.8262], ["O", "1c", 0.5, 0.5, 0.5], ["O", "1d", 0, 0, 0.5]], "relaxed_in": "r²SCAN", "starting_structure": "a calculated one from the Open Quantum Materials Database"}, "ground_state": {"method": "r²SCAN", "program": "dft", "energy_above_hull_meV_per_atom": 0, "band_gap_eV": 0.0, "magnetic_order": "antiferromagnetic"}, "run_times": {"this_property": ["HSE06 single point with band energies (16 atoms, 75 k-points, bands at 9 k-points, spin-polarised): 2.3 min on 16 vCPUs (Intel Xeon).", "HSE06 single point with band energies (16 atoms, 75 k-points, bands at 9 k-points, spin-polarised): 2.3 min on 32 vCPUs (Intel Xeon).", "PBEsol+U single point, 2 runs (16 atoms, 8 k-points, spin-polarised): 8 to 13 s each on 4 vCPUs (Intel Xeon).", "PBEsol+U search for the lowest filling of the orbitals (16 atoms, 8 k-points, spin-polarised, light settings): 10 s on 4 vCPUs (Intel Xeon).", "Together these used 1.9 vCPU-hours."]}}